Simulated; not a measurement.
{"formula": "Na2Gd2MgSi4O12F2", "space_group": "P2_1/c", "property": "electric field gradients and quadrupole couplings", "method": {"name": "r²SCAN", "program": "dft", "known_error": "In our tests on 74 crystals, none a known magnet or with a U, 83 quadrupole couplings lay typically 10% from the measured ones, but small ones can be far off, and in four salts with nearly degenerate d orbitals Fe's Mössbauer splittings were mostly 1.6 to 3 times too large."}, "notes": ["The gradients are for atoms at rest. Vzz is the tensor's principal value of largest size. A coupling is the size of eQVzz/h, for the isotope's tabulated quadrupole moment Q (Stone, IAEA, INDC(NDS)-0833, 2021). A site's number counts its element's sites in the structure's order.", "Spin–orbit coupling is left out, which can move the gradients at and beside Gd. In our tests it moved some heavy elements' by next to nothing, and Bi's in Bi₂Se₃ by over half.", "The gradient at Gd is less sure than the known error says: in our tests on three metals, Gd's was 0.4 to 1.6 times the measured one.", "The gradients are those of the magnetic state, whose order, uneven filling of the orbitals or slight distortion can give a site a gradient or an asymmetry that the structure's symmetry forbids. Where it makes a site's atoms differ, the largest is given. An NQR line leaves out the hyperfine field of that order, which would split it.", "The remaining notes are on the crystal's structure and ground state.", "The gap in r²SCAN is typically 20 to 30% too narrow, by our tests.", "r²SCAN can choose the wrong magnetic order, or give one to a crystal that really has none."], "caution": "Some of these results are doubtful; see the notes after them.", "structure": {"cell": {"a": 5.164, "b": 7.498, "c": 14.364, "beta": 90.23}, "sites": [["Na", "4e", 0.5009, 0.0392, 0.7886], ["Gd", "4e", 0.4855, 0.2291, 0.5428], ["Mg", "2a", 0, 0, 0], ["Si", "4e", 0.0241, 0.7402, 0.814], ["Si", "4e", 0.0373, 0.6291, 0.1148], ["O", "4e", 0.1398, 0.5409, 0.8466], ["O", "4e", 0.1383, 0.238, 0.9463], ["O", "4e", 0.1465, 0.7284, 0.2098], ["O", "4e", 0.1652, 0.6257, 0.3856], ["O", "4e", 0.2856, 0.2426, 0.6865], ["O", "4e", 0.2869, 0.5566, 0.0585], ["F", "4e", 0.3371, 0.5388, 0.5615]], "relaxed_in": "r²SCAN", "starting_structure": "a measured one from the Crystallography Open Database"}, "values": {"sites": {"Na": {"Vzz_1e21_V_per_m2": -1.09, "asymmetry": 0.38, "Vzz_axis": "towards a neighbouring O", "isotope": "23Na", "quadrupole_coupling_size_MHz": 2.73, "highest_NQR_line_MHz": 1.4}, "Gd": {"Vzz_1e21_V_per_m2": 17.0, "asymmetry": 0.48, "isotope": "155Gd", "quadrupole_coupling_size_MHz": 523, "highest_NQR_line_MHz": 271}, "Mg": {"Vzz_1e21_V_per_m2": 0.48, "asymmetry": 0.58, "isotope": "25Mg", "quadrupole_coupling_size_MHz": 2.29, "highest_NQR_line_MHz": 0.651}, "Si1": {"Vzz_1e21_V_per_m2": -3.32, "asymmetry": 0.7}, "Si2": {"Vzz_1e21_V_per_m2": 2.71, "asymmetry": 0.81}, "O1": {"Vzz_1e21_V_per_m2": 7.04, "asymmetry": 0.64, "isotope": "17O", "quadrupole_coupling_size_MHz": 4.36, "highest_NQR_line_MHz": 1.22}, "O2": {"Vzz_1e21_V_per_m2": 5.5, "asymmetry": 0.42, "isotope": "17O", "quadrupole_coupling_size_MHz": 3.41, "highest_NQR_line_MHz": 0.99}, "O3": {"Vzz_1e21_V_per_m2": 7.85, "asymmetry": 0.36, "isotope": "17O", "quadrupole_coupling_size_MHz": 4.86, "highest_NQR_line_MHz": 1.42}, "O4": {"Vzz_1e21_V_per_m2": 4.05, "asymmetry": 0.49, "isotope": "17O", "quadrupole_coupling_size_MHz": 2.51, "highest_NQR_line_MHz": 0.721}, "O5": {"Vzz_1e21_V_per_m2": 4.56, "asymmetry": 0.24, "isotope": "17O", "quadrupole_coupling_size_MHz": 2.82, "highest_NQR_line_MHz": 0.836}, "O6": {"Vzz_1e21_V_per_m2": 5.35, "asymmetry": 0.3, "isotope": "17O", "quadrupole_coupling_size_MHz": 3.31, "highest_NQR_line_MHz": 0.975}, "F": {"Vzz_1e21_V_per_m2": -3.47, "asymmetry": 0.65}}}, "ground_state": {"method": "r²SCAN", "program": "dft", "energy_above_hull_meV_per_atom": 0, "magnetic_order": "antiferromagnetic", "kind_of_order_is_decided_in_this_method": false}, "notes_on_the_results": {"notes": ["Where the asymmetry is near 1, Vzz's sign and axis say little.", "The remaining notes are on the crystal's structure and ground state.", "The magnetic order is undecided, since the lowest states are too close to rank with confidence."]}, "run_times": {"this_property": ["r²SCAN single point with electric field gradients (46 atoms, 72 k-points, spin-polarised): 2.3 min on 16 vCPUs (AMD EPYC)."]}}